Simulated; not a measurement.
{"formula": "Li2VSiO5", "space_group": "P4/nmm", "property": "magnetic ordering temperature, exchange couplings and magnons", "method": {"name": "r²SCAN+U (U = 1 eV on V) fit to collinear orders' energies, with a classical Monte Carlo", "program": "The DFT code and UppASD 6.0.2", "known_error": "On oxides and fluorides with a U it was mostly too low, and came within a quarter of the measured ordering temperature for 7 of 9 in our first test but only 1 of 11 in a second, where it gave 0.1 to 2 times the measured one, and it was far too high for a ferromagnetic iodide."}, "notes": ["The couplings are from the energies of collinear orders, with the relaxed crystal held. 15 runs were made, in cells of up to 36 atoms. The k-meshes have 24 to 48 points.", "The Curie–Weiss temperature is much rougher than an ordering temperature, and can have the wrong sign where couplings compete.", "A coupling's neighbours are the number of such pairs that an atom of its first site has, on average.", "With the same couplings, quantum spins S would have mean-field and Curie–Weiss temperatures (S + 1)/S times as large as these classical ones.", "With a U the couplings and magnons may still be too strong. Classical spins order too low, which can hide that in the temperature.", "The remaining notes are on the crystal's structure and ground state.", "r²SCAN+U can choose the wrong magnetic order, or give one to a crystal that really has none.", "A U can give moments to a compound with one d electron that really has none, as it does the metal SrVO₃, and VO₂, whose ions really pair."], "structure": {"origin_choice": 2, "cell": {"a": 6.339, "c": 4.455}, "sites": [["Li", "4d", 0, 0, 0], ["V", "2c", 0.25, 0.25, 0.4164], ["Si", "2b", 0.75, 0.25, 0.5], ["O", "2c", 0.25, 0.25, 0.784], ["O", "8i", 0.25, 0.5438, 0.2814]], "relaxed_in": "r²SCAN+U (U = 1 eV on V)", "starting_structure": "a measured one from the Crystallography Open Database"}, "values": {"neel_temperature_K": 1.9, "mean_field_temperature_K": 3.1, "curie_weiss_temperature_K": -2.4, "model_keeps_the_order": true, "magnon_bandwidth_meV": 1.7, "fastest_magnon_speed_km_per_s": 1.2, "mean_spins_with_what_they_induce_μB": {"V": 1.0}, "chief_couplings": [{"pair": "V–V", "distance_Å": 4.46, "neighbours": 2, "spins": "parallel", "J_meV": 0.01}, {"pair": "V–V", "distance_Å": 4.54, "neighbours": 4, "spins": "half opposed", "J_meV": 0.01}, {"pair": "V–V", "distance_Å": 5.82, "neighbours": 4, "spins": "half opposed", "J_meV": 0.03}, {"pair": "V–V", "distance_Å": 6.34, "neighbours": 4, "spins": "opposed", "J_meV": -0.2}, {"pair": "V–V", "distance_Å": 7.75, "neighbours": 8, "spins": "opposed", "J_meV": 0.0}, {"pair": "V–V", "distance_Å": 8.97, "neighbours": 4, "spins": "parallel", "J_meV": 0.0}]}, "measured": ["The measured magnetic order is antiferromagnetic, in collinear stripes within each layer, by nuclear magnetic resonance, on single crystals and powders, at low temperature (Melzi et al., arXiv:cond-mat/0101066, 2001).", "The measured Néel temperature is about 2.8 K, by heat capacity, on a polycrystal (Melzi et al., arXiv:cond-mat/0101066, 2001).", "The measured Weiss temperature is −8.2 ± 1 K, from the magnetic susceptibility (Melzi et al., arXiv:cond-mat/0101066, 2001).", "A real order can be non-collinear, or repeat over a longer distance than any of the few arrangements that are calculated.", "A measured Weiss temperature is the intercept of a fit, and depends on the range that is fitted and on the crystal field as well as on the exchange.", "Measured: Curie-Weiss temperature -8.2 K (give or take 1, from the magnetic susceptibility).", "Measured: Néel temperature 2.9 K (7Li NMR)."], "ground_state": {"method": "r²SCAN+U", "program": "dft", "energy_above_hull_meV_per_atom": 0, "magnetic_order": "antiferromagnetic"}, "notes_on_the_results": {"notes": ["They are fitted to E = −Σ J e·e over pairs of unit vectors, so a positive J favours parallel spins. There are 6 couplings, out to 9.0 Å, which take in those of longer bonds. The fit has no separate term for 2 bonds within that reach. The fit misses the energies by 0.00 meV per spin, where those energies span 0.88 meV per spin.", "All of one atom's couplings add up to: V +0.81 meV. In such a sum each counts as positive where it favours this order. In the model, parallel spins lie 0.72 meV per spin above this order, with the structure held.", "In the model this order is stable against every small turn, so no spiral, canting or other order lies lower.", "The magnons are from linear spin-wave theory without anisotropy. The lowest branch's long waves travel at up to 1.1 km/s. Another branch, with little or no gap, reaches 1.2 km/s, by the same theory in our own scripts. The second is taken as the magnons' speed."]}, "run_times": {"this_property": ["r²SCAN+U single point, 12 runs (spin-polarised): from 11 s (18 atoms, 48 k-points) to 30 s (36 atoms, 24 k-points) on 4 vCPUs (AMD EPYC), summing to 3.9 min.", "r²SCAN+U single point, 3 runs (36 atoms, spin-polarised): from 7 s (30 k-points) to 12 s (36 k-points) on 16 vCPUs (AMD EPYC), summing to 31 s.", "UppASD, classical Heisenberg Monte Carlo temperature scan with the model's ground state and spin waves (4 spins and 52 couplings per cell, supercells of some thousands of spins): 29 s on 16 vCPUs (AMD EPYC).", "Together these used 32 vCPU-minutes."]}}